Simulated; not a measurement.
{"formula": "BaClF", "space_group": "P4/nmm", "property": "relaxed structure and ground state", "method": {"name": "BEEF-vdW", "program": "VASP 6.6.1", "in_general": "The crystal is relaxed with density functional theory in VASP, a plane-wave PAW code, using BEEF-vdW, a nonlocal van der Waals functional that was trained on molecules, solids and surfaces, with spin. DFT starts from a learned potential's guess (PET-MAD or PET-OMat) where that lies near the starting structure, and from the starting structure too where the guess goes far. A few collinear magnetic orders are tried wherever a moment survives, and the relaxation keeps the starting symmetry unless such an order lowers it. All this is at 0 K, for perfectly ordered crystals, without zero-point energy, spin–orbit coupling or a Hubbard U. VASP gives the energies, forces and stresses, and our own optimiser moves the atoms and the cell, with the stress corrected for the finite cutoff."}, "values": {"volume_Å3_per_atom": 24.7, "density_g_per_cm3": 4.3, "formation_energy_eV_per_atom": -3.478, "band_gap_eV": 5.7, "least_direct_gap_eV": 5.7, "magnetic_order": "none"}, "structure": {"origin_choice": 2, "cell": {"a": 4.469, "c": 7.422}, "sites": [["Ba", "2c", 0.25, 0.25, 0.2043], ["Cl", "2c", 0.25, 0.25, 0.6463], ["F", "2a", 0.75, 0.25, 0]], "relaxed_in": "BEEF-vdW", "starting_structure": "a measured one from the Crystallography Open Database", "before_relaxation": {"space_group": "P4/nmm", "origin_choice": 2, "cell": {"a": 4.394, "c": 7.225}, "sites": [["Ba", "2c", 0.25, 0.25, 0.2049], ["Cl", "2c", 0.25, 0.25, 0.6472], ["F", "2a", 0.75, 0.25, 0]]}}, "measured": ["Measured at an unlisted temperature: a = 4.394 Å and c = 7.225 Å (Sauvage, Acta Crystallographica B, 1974; COD 9013891). The relaxed volume is 6.3% larger. In the measured cell, the relaxed fractional coordinates put every atom within 0.01 Å of its measured place."], "notes_on_the_results": {"notes": ["Relaxed BaClF: space group P4/nmm, 6 atoms in the primitive cell, 24.70 Å³ per atom, 4.30 g/cm³", "Neighbours: Ba has 4 F at 2.70 Å and 5 Cl (1 at 3.28 and 4 at 3.35 Å). Cl has 5 Ba (1 at 3.28 and 4 at 3.35 Å). F has 4 Ba at 2.70 Å.", "Formation energy: −3.478 eV per atom, from bcc Ba (space group Im-3m), Cl₂ molecules and F₂ molecules.", "Magnetism: no moments survive from a start with parallel spins.", "Band gap (BEEF-vdW): 5.70 eV, direct, at Γ."]}, "run_times": {"this_calculation": ["VASP, BEEF-vdW single point, 2 runs (6 atoms): 29 s (128 k-points) and 30 s (36 k-points, spin-polarised, light settings) on 16 vCPUs (AMD EPYC).", "The learned potential PET-OMat, finite-difference Hessian to precondition DFT's relaxation (6 atoms): 9 s on 4 vCPUs (AMD EPYC).", "VASP, BEEF-vdW relaxation (6 atoms, 36 k-points, 3 steps): 77 s on 16 vCPUs (AMD EPYC).", "VASP, BEEF-vdW single point with band energies (6 atoms, 75 k-points, bands at 66 k-points): 44 s on 16 vCPUs (AMD EPYC).", "Together these used 49 vCPU-minutes."]}}